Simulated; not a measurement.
{"material": "amorphous Hf₅₇Al₃₆Zr₇ oxide", "family": "amorphous high-κ oxides", "design": {"base": "Hf", "second": "Al", "second_percent": 36, "third": "Zr", "third_percent": 7, "fourth": null, "fourth_percent": 0, "nitrogen": 0}, "nominal_atomic_percent": {"Al": 12.77, "Hf": 20.21, "O": 64.54, "Zr": 2.48}, "method": "One cell of this glass, which learned potentials quenched from the melt and DFT then relaxed. One cell's values scatter about the glass's. Springs kept the hot anions from pairing. So fast a quench leaves more disorder than a real glass has, and the composition may really crystallise or unmix. VASP then calculated the cells in r²SCAN+rVV10 at one k-point, without spin. A cell counts as relaxed if no force is over 0.15 eV/Å. A learned potential proposes how the ions follow a strain or a field, and directions in which it slides are pinned. That can leave one cell's modulus a fifth too high. The moduli are Voigt's averages, an upper bound. Neighbours are counted within 1.32 times the cation's usual distance to its three nearest anions, and their means are over the cations. The mean bond length averages each kind of bond's median. The formation energy is from the elements' crystals and molecules, whose runs had their own cutoff and k-meshes, with no correction. The electrons' responses are plain r²SCAN's. The spectrum is of independent electrons on a finer mesh, with the empty bands raised by HSE06's shift. Tauc's line is fitted where α is 30,000 to 200,000 per cm, and no gap is given where it ends well below the cells' lowest transitions. The index is at 633 nm, from ε∞ in a finite field, with that spectrum's dispersion.", "check_against_measurements": {"summary": "Against measurements on dense films and bulk glasses of oxides and oxynitrides, this method's mean error, and its root-mean-square error in a change, were: density 1% low and 5% (45 cases); Young's modulus 18% low and 21% (29 cases); index 1% high and 3% (34 cases); dielectric constant κ 3% low and 37% (76 cases); Tauc gap 13% low and 23% (31 cases, and 1 with no value). Over amorphous materials of all sorts, they were 1% high and 2% for 50 bond lengths, and 1% high and 13% for 53 coordination numbers. No formation energy or thermal conductivity was compared.", "properties": {"density": {"bar": "met", "least_change_taken_as_resolved": "12%"}, "Young's modulus": {"bar": "missed, with an error in a change of 21% (23% among films), against a bar of 11% and 64% for predicting no change", "least_change_taken_as_resolved": "26%"}, "refractive index": {"bar": "missed, with an error in a change of 4.1% among films, against a bar of 3.5% and 19% for predicting no change", "least_change_taken_as_resolved": "7%"}, "dielectric constant κ": {"bar": "missed, with an error in a change of 37% (45% among films), against a bar of 15% and 90% for predicting no change", "least_change_taken_as_resolved": "57%"}, "Tauc gap": {"bar": "missed, with an error in a change of 23%, against a bar of 9% and 39% for predicting no change", "least_change_taken_as_resolved": "26%"}, "mean bond length": {"bar": "missed, with an error in a change of 2.7% among films, against a bar of 2% and 22% for predicting no change", "least_change_taken_as_resolved": "4%"}, "mean coordination number": {"bar": "missed, with an error in a change of 13% (15% among films), against a bar of 10% and 69% for predicting no change", "least_change_taken_as_resolved": "17%"}}}, "atoms_in_the_cell": {"Al": 14, "Hf": 21, "O": 67, "Zr": 2}, "density_g_per_cm3": 7.266, "youngs_modulus_gpa": 158.544, "mean_coordination": 5.811, "mean_bond_length_angstrom": 2.021, "formation_energy_ev_per_atom": -3.523, "bulk_modulus_gpa": 114.411, "shear_modulus_gpa": 62.466, "failures": [], "structure_from_the_learned_potential": {"cubic_cell_side_angstrom": 10.75, "positions_angstrom": {"Al": [[1.292, 2.63, 2.03], [6.888, 0.864, 9.853], [8.338, 2.351, 6.261], [2.152, 6.827, 9.155], [7.611, 5.279, 6.87], [1.112, 9.638, 8.962], [4.917, 5.909, 5.817], [7.631, 6.972, 4.264], [0.811, 1.805, 7.598], [6.968, 7.058, 9.296], [1.206, 8.037, 1.066], [3.885, 3.14, 1.594], [9.586, 9.227, 3.236], [0.584, 5.543, 0.992]], "Hf": [[8.954, 10.451, 7.301], [2.75, 8.854, 6.155], [9.775, 0.132, 10.515], [1.406, 4.941, 6.553], [5.688, 0.829, 2.117], [4.09, 8.922, 3.048], [6.625, 3.708, 3.232], [2.327, 3.437, 9.709], [9.533, 4.504, 3.847], [0.918, 7.087, 3.869], [4.664, 6.41, 0.717], [5.806, 8.787, 6.395], [4.5, 1.532, 7.975], [4.326, 9.13, 9.337], [9.873, 7.432, 6.658], [7.139, 8.907, 1.37], [9.092, 1.571, 2.251], [0.679, 1.099, 4.718], [8.233, 5.4, 1.067], [2.162, 0.079, 1.025], [5.824, 3.806, 10.077]], "O": [[9.892, 5.377, 10.653], [1.249, 7.124, 6.114], [7.268, 1.608, 3.086], [6.701, 10.738, 0.639], [0.256, 1.197, 1.066], [6.438, 2.262, 8.856], [1.023, 6.867, 10.487], [2.62, 3.52, 2.905], [10.589, 2.754, 3.288], [2.199, 5.194, 8.517], [0.38, 3.243, 8.619], [5.941, 5.174, 7.002], [5.303, 0.162, 9.342], [3.876, 0.086, 2.123], [7.815, 7.269, 0.207], [0.136, 0.444, 8.713], [8.535, 3.573, 2.127], [2.649, 8.909, 1.498], [5.296, 4.614, 4.472], [6.158, 7.219, 5.139], [8.586, 6.051, 5.529], [3.561, 7.27, 10.039], [7.499, 0.868, 6.596], [5.478, 8.423, 0.263], [0.524, 9.438, 10.705], [4.873, 2.58, 3.078], [4.201, 7.421, 6.571], [7.696, 5.545, 3.244], [10.507, 5.675, 7.534], [4.417, 2.044, 6.059], [2.447, 1.801, 8.362], [0.186, 8.452, 2.446], [4.816, 7.162, 2.534], [4.184, 9.956, 7.383], [4.203, 3.333, 8.921], [7.832, 4.24, 10.13], [8.105, 3.332, 4.799], [2.704, 2.074, 0.682], [10.005, 1.49, 6.481], [5.382, 2.341, 0.7], [10.367, 8.902, 7.911], [10.045, 5.746, 2.33], [2.673, 10.318, 9.864], [1.457, 2.823, 5.954], [8.055, 8.86, 6.463], [1.732, 1.031, 3.076], [9.806, 0.186, 3.844], [6.03, 9.688, 2.861], [1.72, 6.462, 2.074], [6.077, 8.298, 8.386], [8.974, 10.075, 1.555], [1.077, 3.892, 0.693], [6.168, 4.767, 1.423], [0.453, 5.181, 4.711], [3.243, 5.044, 5.754], [2.189, 8.395, 8.251], [8.55, 1.632, 0.228], [4.461, 9.51, 4.991], [8.214, 6.371, 8.192], [8.41, 3.747, 7.333], [8.117, 8.185, 3.098], [10.102, 8.186, 4.753], [2.469, 8.276, 4.185], [8.223, 10.544, 9.155], [1.496, 10.562, 5.995], [3.778, 4.509, 0.408], [5.804, 5.868, 9.85]], "Zr": [[3.679, 3.298, 4.735], [9.52, 4.505, 8.934]]}}, "structure_relaxed_by_dft": {"cubic_cell_side_angstrom": 10.713, "positions_angstrom": {"Al": [[1.262, 2.609, 2.005], [6.881, 0.882, 9.848], [8.275, 2.333, 6.24], [2.141, 6.805, 9.109], [7.581, 5.248, 6.846], [1.112, 9.612, 8.927], [4.889, 5.888, 5.828], [7.593, 6.948, 4.258], [0.842, 1.752, 7.519], [6.948, 7.029, 9.257], [1.22, 8.003, 1.053], [3.859, 3.127, 1.581], [9.558, 9.184, 3.216], [0.593, 5.518, 0.981]], "Hf": [[8.942, 10.419, 7.276], [2.747, 8.829, 6.136], [9.731, 0.115, 10.473], [1.392, 4.893, 6.55], [5.663, 0.835, 2.128], [4.086, 8.896, 3.039], [6.586, 3.707, 3.221], [2.323, 3.401, 9.647], [9.491, 4.492, 3.843], [0.922, 7.042, 3.854], [4.624, 6.387, 0.736], [5.805, 8.789, 6.381], [4.516, 1.503, 7.942], [4.316, 9.103, 9.325], [9.84, 7.408, 6.639], [7.098, 8.877, 1.384], [9.043, 1.562, 2.236], [0.663, 1.099, 4.684], [8.205, 5.39, 1.067], [2.15, 0.074, 1.027], [5.798, 3.812, 10.025]], "O": [[9.858, 5.363, 10.624], [1.249, 7.09, 6.089], [7.239, 1.62, 3.091], [6.692, 10.707, 0.661], [0.241, 1.207, 1.045], [6.431, 2.259, 8.816], [1.011, 6.843, 10.44], [2.587, 3.498, 2.883], [10.542, 2.731, 3.283], [2.208, 5.173, 8.488], [0.411, 3.232, 8.51], [5.912, 5.144, 7.015], [5.29, 0.171, 9.353], [3.852, 0.088, 2.131], [7.772, 7.253, 0.201], [0.125, 0.448, 8.662], [8.502, 3.567, 2.119], [2.669, 8.863, 1.474], [5.274, 4.604, 4.476], [6.138, 7.19, 5.157], [8.56, 6.02, 5.509], [3.539, 7.248, 10.001], [7.446, 0.836, 6.57], [5.423, 8.42, 0.298], [0.526, 9.407, 10.671], [4.839, 2.577, 3.066], [4.181, 7.413, 6.569], [7.668, 5.534, 3.226], [10.48, 5.667, 7.527], [4.416, 2.029, 6.022], [2.459, 1.77, 8.301], [0.201, 8.413, 2.428], [4.876, 7.151, 2.549], [4.193, 9.944, 7.363], [4.19, 3.315, 8.875], [7.8, 4.245, 10.089], [8.053, 3.336, 4.794], [2.702, 2.051, 0.662], [9.949, 1.494, 6.429], [5.373, 2.346, 0.697], [10.325, 8.867, 7.911], [10.038, 5.73, 2.336], [2.66, 10.289, 9.817], [1.472, 2.797, 5.889], [8.047, 8.817, 6.437], [1.712, 1.002, 3.045], [9.761, 0.175, 3.823], [6.017, 9.68, 2.887], [1.755, 6.432, 2.049], [6.066, 8.282, 8.368], [8.949, 10.03, 1.549], [1.059, 3.86, 0.665], [6.132, 4.773, 1.411], [0.451, 5.144, 4.708], [3.227, 5.03, 5.752], [2.176, 8.371, 8.21], [8.508, 1.634, 0.205], [4.443, 9.493, 4.984], [8.192, 6.337, 8.164], [8.391, 3.725, 7.312], [8.088, 8.152, 3.092], [10.08, 8.155, 4.726], [2.46, 8.264, 4.167], [8.188, 10.51, 9.119], [1.467, 10.571, 6.039], [3.75, 4.492, 0.398], [5.764, 5.874, 9.824]], "Zr": [[3.646, 3.282, 4.72], [9.499, 4.48, 8.907]]}}, "run_times": ["melt and quench on the learned potential PET-MAD-S 1.6 (with VASP's single points, to correct its pressure), 6 runs (99 to 104 atoms): 6,764 to 10,168 s each on 4 vCPUs (AMD EPYC).", "r²SCAN+rVV10 relaxation in VASP, 6 runs (99 to 104 atoms): 363 to 1,380 s each on 16 vCPUs (AMD EPYC, Intel Xeon).", "r²SCAN response to a field in VASP, 4 runs (99 to 104 atoms): 1,515 to 2,957 s each on 16 vCPUs (AMD EPYC).", "r²SCAN+rVV10 force constants in VASP, 4 runs (99 to 104 atoms): 674 to 920 s each on 16 vCPUs (AMD EPYC, Intel Xeon).", "r²SCAN+rVV10 elastic constants in VASP, 6 runs (99 to 104 atoms): 789 to 1,948 s each on 16 vCPUs (AMD EPYC, Intel Xeon).", "HSE06 levels in VASP, 4 runs (99 to 104 atoms): 140 to 314 s each on 16 vCPUs (AMD EPYC, Intel Xeon).", "r²SCAN optical spectrum in VASP, 4 runs (99 to 104 atoms): 395 to 985 s each on 16 vCPUs (AMD EPYC, Intel Xeon).", "r²SCAN response to a field in VASP (again, by damped steps, as the Born charges had missed their sum rule) (104 atoms): 3,103 s on 16 vCPUs (Intel Xeon)."]}